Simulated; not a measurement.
{"material": "amorphous SiO₂/largely crystalline HfO₂ with an oxide layer of Sc, at 3.6×10¹⁴ cations/cm²", "family": "thinner and thicker dipole layers between amorphous silica and largely crystalline hafnia", "design": {"dopant": "Sc", "codopant": null, "share": 50, "cations": 4}, "added_cations_1e14_per_cm2": {"Sc": 3.63}, "method": "Learned potentials made this structure. NEP89 quenched the two films, and PET-MAD relaxed them, and then, with every mass set to 25 u, melted the middle of the stack at 5000 K, held it at 3200 K for 4.5 ps, cooled it to 1400 K in 9 ps and then to 100 K, and relaxed it. r²SCAN at 500 eV (PAW, Γ point, dipole correction) then relaxed it for up to 12 steps, towards 0.12 eV/Å. Atoms tagged 0 stayed where the potentials put them, and those tagged 2 moved as one body. The undoped stacks' and crystalline oxides' values were calculated beforehand in the DFT code, with the same PAW files. A threshold shift is the vacuum step of a blank, which is the same stack with a layer of HfO₂, less this stack's. The blank's layer has as many cations as this one. What HSE06 adds to the blank is taken from a blank with eight. No cell was tested for whether bonds still join the silica to the hafnia.", "check_against_measurements": "At this dose the method failed its check. With La, Al and Y, mean shifts from the blank were 0.165 V off, where predicting no shift gives 0.166, though the three came out in the measured order. From the stack with no layer, which wasn't the check's zero, they were 0.05 V off. The measured values were interpolated or scaled from other doses, and the other elements and quantities are unchecked at this one. Measured with Sc alone, in other stacks: −0.05 V for a whole film of its oxide, with fixed charge taken out (Adachi et al., ECS Transactions 11(4), 157, 2007).", "limits": "There is no silicon channel, gate metal or fixed charge, and the layer was put at the interface by hand. The potentials have no explicit long-range electrostatics. PET-MAD's energies favour large dipoles more than r²SCAN's do, so it probably exaggerates differences between layers. The slab's free faces can set its gap. The melt's height is fixed by an assumed volume for each oxide, which the added thickness mostly repeats.", "note": "This is one small glass. Its step scatters from glass to glass by 0.6 to 1.2 V, depending on the layer, so only the mean of many is a prediction. A state's shares are as the DFT code divides it among the atoms, and another division would give other shares.", "zero_of_the_shifts": "The blank only adds HfO₂ to HfO₂, which should shift nothing, yet its vacuum step lies 0.21 ± 0.05 V from that of the stack with no layer, for an unknown cause. So the zero of these shifts is unsure by about that much, and those from the blank were mostly more negative than the measured ones. This layer's mean shift is negative from the blank and positive from the stack with no layer, so the calculation doesn't show which way it moves a threshold.", "threshold_shift_of_all_cells_V": {"mean": -0.007, "standard_error": 0.067, "cells": 128, "mean_from_the_stack_with_no_layer": 0.206}, "r2SCAN": {"vacuum_step_hafnia_less_silica_eV": -1.107, "slab_gap_eV": 4.412, "highest_filled_state_shares": {"Si": 0.0, "O": 0.93, "Hf": 0.03, "Sc": 0.04}, "lowest_empty_state_shares": {"Si": 0.01, "O": 0.43, "Hf": 0.45, "Sc": 0.1}, "threshold_shift_V": -0.828, "largest_force_left_eV_per_angstrom": 0.041, "dopants": {"Sc": {"effective_coordination_number": 4.81, "oxygen_bond_angstrom": 2.075, "share_of_its_oxygens_on_Si": 0.14, "share_of_its_oxygens_on_Hf": 0.95}}, "Si_O_Si_bridges": 46, "oxygens_on_one_Si": 4, "O_O_bonds": 0}, "structure_from_the_learned_potentials": {"cell_angstrom": [10.5, 10.5, 28.0], "elements": "Si O O O O Si Si O O O Si O Si O O Si Si O Si Si O O O O O O O Si O O Si O O O O O O O Si O Si Si O O Si O Si O O O O Si O O O O Si O O O Si O O Si O O Si O O Si Si Si O Hf Hf O O O O O O O O Hf O Hf O O O O O Hf O Hf O Hf O O O O O Hf Hf O O Hf Hf O O O O O Hf Hf O O O O Hf Hf O O O O Hf Hf O O O O Hf Hf O O Hf Hf O Hf Hf O O O Hf O Sc Sc Sc O O O O O Sc O", "tags": "0000010110110111001010101011001011000011011001010110110111100001101001002212221211111122212121211221211122121112221111221221121112222221122122111111111111", "positions_angstrom": [[2.89, 8.423, 5.987], [7.888, 6.806, 6.335], [8.286, 2.009, 7.313], [9.665, 8.575, 5.839], [4.387, 8.602, 5.411], [9.422, 1.872, 12.615], [6.776, 9.222, 8.868], [4.154, 3.388, 9.93], [1.054, 5.072, 13.373], [8.072, 8.752, 8.004], [0.03, 8.552, 11.416], [0.294, 5.168, 10.683], [1.938, 3.24, 7.054], [7.296, 0.038, 9.687], [6.789, 4.627, 13.169], [9.498, 5.923, 10.055], [1.843, 8.073, 8.528], [3.144, 2.26, 6.574], [8.38, 7.741, 13.443], [1.388, 6.0, 6.529], [6.117, 2.062, 10.751], [4.971, 0.527, 5.822], [1.412, 8.167, 12.213], [1.742, 9.541, 5.63], [8.262, 5.408, 10.999], [8.966, 5.626, 8.523], [9.917, 7.494, 10.318], [8.229, 4.856, 12.522], [0.643, 9.047, 7.987], [0.4, 2.81, 6.75], [0.557, 0.962, 10.212], [2.182, 4.626, 6.291], [4.279, 8.076, 11.912], [9.185, 3.536, 12.793], [7.006, 9.18, 5.576], [5.868, 2.868, 6.266], [1.496, 6.551, 8.06], [10.315, 5.756, 6.231], [2.773, 7.63, 11.474], [6.262, 8.225, 10.086], [8.16, 8.385, 6.41], [6.885, 0.705, 11.119], [8.064, 1.133, 12.108], [10.125, 0.452, 6.359], [8.85, 5.644, 6.9], [2.145, 1.359, 10.074], [0.329, 9.528, 6.449], [2.445, 8.172, 9.986], [4.987, 1.571, 8.325], [10.428, 1.89, 11.352], [2.702, 6.027, 11.574], [9.874, 1.693, 7.331], [0.287, 9.934, 10.646], [5.931, 10.127, 11.875], [2.157, 7.042, 5.551], [8.601, 3.753, 15.322], [5.836, 8.52, 11.654], [2.11, 3.552, 11.42], [9.406, 8.676, 12.579], [5.635, 9.435, 7.741], [4.702, 1.822, 6.733], [6.578, 3.609, 8.627], [3.113, 8.473, 7.604], [1.466, 4.975, 11.813], [9.983, 1.086, 13.884], [1.97, 3.516, 8.639], [2.605, 2.939, 10.017], [10.328, 1.296, 8.816], [8.047, 4.34, 6.436], [5.492, 2.679, 9.411], [7.188, 3.207, 7.158], [5.518, 9.542, 6.128], [3.406, 2.2, 20.761], [10.405, 0.73, 22.154], [1.708, 7.721, 16.824], [6.901, 2.2, 20.765], [5.151, 4.687, 22.531], [5.156, 7.128, 22.582], [3.414, 1.166, 16.901], [5.157, 9.937, 22.527], [6.801, 8.838, 16.982], [3.299, 6.215, 16.447], [8.575, 8.815, 18.873], [3.395, 10.196, 18.439], [6.814, 3.674, 17.076], [10.42, 4.98, 18.434], [10.402, 4.728, 20.574], [10.4, 7.451, 20.768], [10.411, 9.979, 20.57], [6.822, 1.194, 16.889], [1.658, 9.934, 22.525], [6.803, 4.606, 15.192], [3.403, 4.728, 20.575], [3.33, 5.095, 18.514], [10.404, 2.202, 20.768], [6.898, 5.017, 18.528], [10.393, 3.504, 17.066], [3.404, 7.449, 20.771], [8.652, 4.687, 22.529], [5.135, 6.114, 18.542], [6.908, 7.447, 20.762], [10.478, 4.472, 15.046], [8.45, 7.718, 17.005], [8.664, 6.138, 18.309], [1.658, 1.876, 22.577], [3.406, 0.73, 22.152], [5.135, 2.298, 17.318], [8.65, 7.132, 22.589], [5.142, 8.843, 18.934], [6.888, 7.831, 12.732], [8.614, 3.656, 18.933], [3.41, 9.974, 20.57], [6.904, 5.981, 22.158], [8.652, 3.317, 21.056], [5.17, 3.584, 18.957], [10.213, 8.749, 16.978], [1.64, 8.834, 18.755], [1.418, 8.764, 15.164], [6.903, 0.732, 22.156], [8.653, 8.567, 21.053], [0.124, 0.855, 16.652], [1.651, 4.684, 22.53], [8.658, 9.94, 22.522], [1.629, 0.866, 18.735], [1.657, 2.272, 17.24], [1.653, 8.565, 21.053], [8.715, 0.856, 18.576], [3.483, 8.785, 16.965], [1.604, 6.162, 18.488], [5.152, 1.88, 22.584], [5.153, 3.32, 21.056], [5.157, 8.565, 21.055], [1.648, 7.126, 22.583], [6.904, 9.977, 20.573], [10.399, 5.98, 22.159], [6.904, 10.274, 18.448], [1.63, 3.61, 18.922], [1.654, 3.318, 21.054], [3.401, 5.979, 22.161], [0.147, 6.028, 16.295], [8.652, 1.88, 22.583], [6.905, 4.725, 20.574], [10.409, 10.196, 18.452], [3.377, 3.658, 17.131], [3.271, 4.494, 15.306], [10.399, 9.929, 15.096], [8.555, 2.394, 17.231], [1.641, 3.34, 15.298], [5.134, 0.861, 18.753], [8.626, 8.306, 14.938], [5.05, 3.669, 15.204], [6.83, 6.267, 16.378], [5.114, 7.664, 17.245], [8.831, 6.127, 13.47]]}, "structure_after_r2SCAN": {"cell_angstrom": [10.5, 10.5, 28.0], "elements": "Si O O O O Si Si O O O Si O Si O O Si Si O Si Si O O O O O O O Si O O Si O O O O O O O Si O Si Si O O Si O Si O O O O Si O O O O Si O O O Si O O Si O O Si O O Si Si Si O Hf Hf O O O O O O O O Hf O Hf O O O O O Hf O Hf O Hf O O O O O Hf Hf O O Hf Hf O O O O O Hf Hf O O O O Hf Hf O O O O Hf Hf O O O O Hf Hf O O Hf Hf O Hf Hf O O O Hf O Sc Sc Sc O O O O O Sc O", "tags": "0000010110110111001010101011001011000011011001010110110111100001101001002212221211111122212121211221211122121112221111221221121112222221122122111111111111", "positions_angstrom": [[2.89, 8.423, 5.987], [7.888, 6.806, 6.335], [8.286, 2.009, 7.313], [9.665, 8.575, 5.839], [4.387, 8.602, 5.411], [9.252, 1.963, 12.542], [6.776, 9.222, 8.868], [4.11, 3.416, 9.925], [0.878, 5.157, 13.368], [8.072, 8.752, 8.004], [-0.134, 8.61, 11.445], [0.185, 5.214, 10.688], [1.938, 3.24, 7.054], [7.277, 0.029, 9.693], [6.416, 4.742, 12.88], [9.414, 5.976, 10.051], [1.843, 8.073, 8.528], [3.144, 2.26, 6.574], [8.086, 7.727, 13.339], [1.388, 6.0, 6.529], [6.028, 2.063, 10.732], [4.971, 0.527, 5.822], [1.249, 8.201, 12.214], [1.742, 9.541, 5.63], [8.125, 5.464, 10.912], [8.966, 5.626, 8.523], [9.789, 7.555, 10.326], [7.91, 4.907, 12.404], [0.643, 9.047, 7.987], [0.4, 2.81, 6.75], [0.466, 1.038, 10.263], [2.182, 4.626, 6.291], [4.111, 8.154, 11.904], [8.906, 3.62, 12.794], [7.006, 9.18, 5.576], [5.868, 2.868, 6.266], [1.496, 6.551, 8.06], [10.315, 5.756, 6.231], [2.615, 7.685, 11.487], [6.136, 8.236, 10.019], [8.16, 8.385, 6.41], [6.781, 0.703, 11.088], [7.935, 1.152, 12.077], [10.125, 0.452, 6.359], [8.85, 5.644, 6.9], [2.064, 1.407, 10.178], [0.329, 9.528, 6.449], [2.342, 8.246, 10.003], [4.987, 1.571, 8.325], [10.25, 2.062, 11.278], [2.572, 6.091, 11.577], [9.874, 1.693, 7.331], [0.124, 10.037, 10.756], [5.823, 10.123, 11.826], [2.157, 7.042, 5.551], [7.732, 3.797, 15.138], [5.657, 8.532, 11.559], [2.029, 3.633, 11.423], [9.192, 8.671, 12.581], [5.635, 9.435, 7.741], [4.702, 1.822, 6.733], [6.578, 3.609, 8.627], [3.113, 8.473, 7.604], [1.344, 5.036, 11.824], [9.799, 1.17, 13.785], [1.97, 3.516, 8.639], [2.556, 2.978, 10.052], [10.328, 1.296, 8.816], [8.047, 4.34, 6.436], [5.447, 2.711, 9.396], [7.188, 3.207, 7.158], [5.518, 9.542, 6.128], [2.489, 2.345, 20.527], [9.488, 0.875, 21.92], [0.848, 7.789, 16.701], [5.985, 2.344, 20.532], [4.234, 4.832, 22.297], [4.24, 7.273, 22.348], [2.533, 1.24, 16.702], [4.241, 10.082, 22.293], [5.943, 8.963, 16.726], [2.389, 6.32, 16.302], [7.658, 8.941, 18.65], [2.494, 10.3, 18.237], [5.776, 3.817, 16.735], [9.548, 5.101, 18.201], [9.486, 4.873, 20.34], [9.483, 7.596, 20.535], [9.494, 10.124, 20.336], [5.886, 1.308, 16.678], [0.741, 10.079, 22.291], [5.949, 4.774, 14.874], [2.486, 4.873, 20.341], [2.468, 5.182, 18.236], [9.487, 2.347, 20.534], [5.994, 5.113, 18.267], [9.486, 3.575, 16.872], [2.487, 7.594, 20.537], [7.735, 4.832, 22.295], [4.271, 6.237, 18.269], [5.991, 7.592, 20.528], [9.634, 4.495, 14.91], [7.595, 7.835, 16.82], [7.766, 6.242, 18.093], [0.741, 2.021, 22.343], [2.49, 0.874, 21.918], [4.208, 2.368, 17.177], [7.733, 7.277, 22.355], [4.266, 8.974, 18.692], [6.664, 7.73, 12.559], [7.635, 3.758, 18.667], [2.493, 10.119, 20.336], [5.987, 6.126, 21.924], [7.735, 3.462, 20.822], [4.264, 3.722, 18.739], [9.397, 8.823, 16.84], [0.775, 8.954, 18.582], [0.608, 8.712, 14.974], [5.986, 0.877, 21.922], [7.736, 8.712, 20.82], [-0.686, 0.914, 16.459], [0.734, 4.829, 22.296], [7.741, 10.085, 22.288], [0.748, 0.988, 18.554], [0.788, 2.365, 17.012], [0.736, 8.71, 20.819], [7.82, 0.971, 18.297], [2.597, 8.892, 16.77], [0.719, 6.266, 18.329], [4.235, 2.025, 22.35], [4.236, 3.464, 20.822], [4.24, 8.71, 20.821], [0.731, 7.271, 22.349], [5.988, 10.122, 20.339], [9.482, 6.125, 21.925], [6.013, 10.381, 18.217], [0.771, 3.733, 18.656], [0.738, 3.462, 20.82], [2.484, 6.124, 21.927], [-0.707, 6.07, 16.154], [7.735, 2.025, 22.349], [5.988, 4.87, 20.34], [9.533, 10.333, 18.237], [2.581, 3.757, 16.818], [2.316, 4.715, 14.976], [9.702, 9.963, 14.929], [7.596, 2.532, 16.983], [0.75, 3.364, 15.136], [4.236, 0.986, 18.598], [8.01, 8.388, 14.787], [4.124, 4.207, 14.564], [6.04, 6.41, 16.068], [4.241, 7.797, 16.993], [8.558, 6.116, 13.419]]}, "run_times": ["melt and quench of 2 cells with the learned potential PET-MAD, 64 runs (154 atoms): 1,883 to 4,346 s each on 4 vCPUs (AMD EPYC, Intel Xeon).", "r²SCAN relaxation, 128 runs (154 atoms): 101 to 874 s each on 16 vCPUs (AMD EPYC, Intel Xeon).", "HSE06 single point, 4 runs (154 atoms): 328 to 434 s each on 16 vCPUs (AMD EPYC)."]}